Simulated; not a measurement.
{"formula": "SrCu2Se2", "space_group": "P-3m1", "property": "orbital make-up of the electronic states", "method": {"name": "r²SCAN, with Löwdin's projections of the states", "program": "our DFT code", "known_error": "In our tests on 61 crystals, our DFT code and VASP agreed within 0.05 eV on a centre and 1 point on a share nine times in ten, but another choice of orbitals often changes a share by 10 to 60% of itself, and typically moves a centre by 0.1 eV, or by 0.3 for an early metal's d and 0.7 for a metal's p."}, "notes": ["Our DFT code projects the states on free atoms' orbitals, made orthogonal by Löwdin's method, and our own script averages over energy, so counts and shares are approximate.", "A shell's centre is the mean energy of the middle 80% of its filled states, over all its element's atoms, and its marks are the means around their 10% and 90% points. Its count includes its share of the bonds, so a formally empty shell has one too.", "Energies are from the valence-band top, and states are counted down to −12 eV, or −17 for Se 4p. A shell may have gaps between its marks, so its centre is a mean and needn't be a level. Weight in a distant band can pull a mark far out, and the centre too.", "The shares of the highest filled and the lowest empty state are means over any states that are degenerate with them. Those within 0.3 eV can differ, since a flatter band nearby can outweigh that state.", "The empty d shell of Sr is projected on for the shares, and not for the counts.", "The d shell of Sr is wide enough to take in part of the neighbours' states, so its weight in the filled states can be too high.", "These states are calculated without spin–orbit coupling, which would split Se 4p.", "The remaining notes are on the crystal's structure and ground state.", "r²SCAN puts Cu's and Ag's filled d levels too high, so such a compound's gap is typically 0.6 to 1.1 eV too narrow, and can close."], "caution": "Some of these results are doubtful; see the notes after them.", "values": {"filled_shells": {"Cu 3d": {"electrons_per_atom": 9.8, "centre_eV": -2.07, "lower_mark_eV": -3.6, "upper_mark_eV": -1.0}, "Se 4p": {"electrons_per_atom": 5.2, "centre_eV": -3.84, "lower_mark_eV": -5.5, "upper_mark_eV": -0.9}}, "shares_within_0.3_eV_of_the_valence_band_top_percent": {"Se 4p": 48, "Cu 3d": 47, "Sr 4d": 3, "the rest": 2}, "shares_within_0.3_eV_of_the_conduction_band_bottom_percent": {"Se 4p": 7, "Sr 4d": 4, "Cu 3d": 2, "the rest": 87}, "shares_of_the_highest_filled_state_percent": {"Se 4p": 54, "Cu 3d": 45, "the rest": 1}, "shares_of_the_lowest_empty_state_percent": {"Sr 4d": 3, "Cu 3d": 1, "the rest": 96}}, "structure": {"cell": {"a": 4.16, "c": 7.018}, "sites": [["Sr", "1a", 0, 0, 0], ["Cu", "2d", "1/3", "2/3", 0.3707], ["Se", "2d", "1/3", "2/3", 0.7281]], "relaxed_in": "r²SCAN", "starting_structure": "a calculated one from the Alexandria database"}, "ground_state": {"method": "r²SCAN", "program": "our DFT code", "energy_above_hull_meV_per_atom": 68, "magnetic_order": "none"}, "notes_on_the_results": {"notes": ["At the conduction-band bottom the band is so light that few k-points lie near it, so the shares within 0.3 eV of it may be off by 10 points.", "The rest of the states lies in shells that aren't named, such as most elements' outer s, or in no orbital, as between the atoms. At the conduction-band bottom it is so large that the named shells are a poor description. Most metals' empty p shells aren't projected on, so their neighbours' counts and shares take in part of that weight.", "The remaining notes are on the crystal's structure and ground state.", "Another structure of this formula, one built by analogy in space group Pnma, lies 32 meV per atom below the crystal."]}, "run_times": {"this_property": ["Our DFT code, r²SCAN single point with density of states, 2 runs (5 atoms, 256 k-points, 1,800-point k-mesh for the density of states): 24 to 25 s each on 4 vCPUs (AMD EPYC).", "Of these, the runs added for the analysis of the shells (methods run: r²SCAN) used 1.7 vCPU-minutes.", "Of these, the runs added for the analysis of the band edges (methods run: r²SCAN) used 96 vCPU-seconds.", "A calculation may also rest on runs that weren't added for it."]}}